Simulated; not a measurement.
{"formula": "Au5Ge2Sb2", "space_group": "C2/m", "property": "orbital make-up of the electronic states", "method": {"name": "r²SCAN, with Löwdin's projections of the states", "program": "our DFT code", "known_error": "In our tests on 61 crystals, our DFT code and VASP agreed within 0.05 eV on a centre and 1 point on a share nine times in ten, but another choice of orbitals often changes a share by 10 to 60% of itself, and typically moves a centre by 0.1 eV, or by 0.3 for an early metal's d and 0.7 for a metal's p."}, "notes": ["Our DFT code projects the states on free atoms' orbitals, made orthogonal by Löwdin's method, and our own script averages over energy, so counts and shares are approximate.", "A shell's centre is the mean energy of the middle 80% of its filled states, over all its element's atoms, and its marks are the means around their 10% and 90% points. Its count includes its share of the bonds, so a formally empty shell has one too.", "Energies are from the Fermi level, and states are counted down to −12 eV, or −17 for Ge 4s, Ge 4p, Sb 5s and Sb 5p. A shell may have gaps between its marks, so its centre is a mean and needn't be a level. Weight in a distant band can pull a mark far out, and the centre too.", "Densities of states are of both spins, and are converged to about 5%, except beside narrow peaks and in dips. Those at the Fermi level are averaged over about 0.1 eV, so beside a steep edge they take in its tail.", "The rest of the states lies in shells that aren't named, such as most elements' outer s, or in no orbital, as between the atoms. Most metals' empty p shells aren't projected on, so their neighbours' counts and shares take in part of that weight.", "These states are calculated without spin–orbit coupling, which would split Au 5d and Sb 5p."], "values": {"filled_shells": {"Au 5d": {"electrons_per_atom": 9.6, "centre_eV": -4.85, "lower_mark_eV": -6.3, "upper_mark_eV": -3.3}, "Ge 4s": {"electrons_per_atom": 1.7, "centre_eV": -8.47, "lower_mark_eV": -10.8, "upper_mark_eV": -1.8}, "Ge 4p": {"electrons_per_atom": 2.7, "centre_eV": -3.75, "lower_mark_eV": -7.0, "upper_mark_eV": -0.6}, "Sb 5s": {"electrons_per_atom": 1.8, "centre_eV": -9.34, "lower_mark_eV": -11.5, "upper_mark_eV": -2.8}, "Sb 5p": {"electrons_per_atom": 3.4, "centre_eV": -3.54, "lower_mark_eV": -6.9, "upper_mark_eV": -0.6}}, "states_at_the_fermi_level_per_eV_per_atom": 0.42, "mean_states_per_eV_per_atom_in_ranges_from_the_fermi_level": {"−1.5 to 0 eV": 0.41, "−0.3 to 0 eV": 0.39, "0 to 0.3 eV": 0.39, "0 to 1.5 eV": 0.36}, "shares_at_the_fermi_level_percent": {"Sb 5p": 33, "Ge 4p": 27, "Au 5d": 16, "Ge 4s": 5, "Sb 5s": 3, "the rest": 17}, "states_at_the_fermi_level_per_eV_per_atom_of_its_element": {"Au 5d": 0.12, "Ge 4s": 0.1, "Ge 4p": 0.5, "Sb 5s": 0.049, "Sb 5p": 0.62}}, "structure": {"cell": {"a": 12.621, "b": 4.194, "c": 8.942, "beta": 120.76}, "sites": [["Au", "2a", 0, 0, 0], ["Au", "4i", 0.0849, 0, 0.7638], ["Au", "4i", 0.3799, 0, 0.6506], ["Ge", "4i", 0.1365, 0, 0.5246], ["Sb", "4i", 0.3429, 0, 0.9393]], "relaxed_in": "r²SCAN", "starting_structure": "a calculated one from the Alexandria database"}, "ground_state": {"method": "r²SCAN", "program": "our DFT code", "energy_above_hull_meV_per_atom": 129, "magnetic_order": "none"}, "notes_on_the_results": {"notes": ["Within 1.5 eV of the Fermi level the density of states, per eV and atom and averaged over about 0.1 eV, is highest (0.48) at −1.20 eV. Within 1.5 eV of the Fermi level it is lowest (0.33) at −0.35 eV."]}, "run_times": {"this_property": ["Our DFT code, r²SCAN single point with density of states (9 atoms, 9×9×9 k-mesh, 17×17×17 k-mesh for the density of states): 3.3 min on 16 vCPUs (Intel Xeon)."]}}